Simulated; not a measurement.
{"formula": "TaNb", "space_group": "Pm-3m", "property": "optical response and colour of a metal", "method": {"name": "r²SCAN", "program": "dft", "known_error": "In our tests on 21 metals, its reflectance near 633 nm missed the measured one by 4 percentage points in the median, but by 19 to 28 in copper, TiN and AuAl₂, and in an earlier test by 38 in VN."}, "notes": ["The spectrum is that of independent particles, without local fields or spin–orbit coupling. The free electrons' damping isn't calculated, but taken as 0.1 eV. The transitions between bands are smeared by 0.1 eV, and their lifetimes, which would smooth peaks and dips, are left out.", "A reflectance is a flat surface's at normal incidence, and the colour is that of its mirror reflection in daylight. They and ε are means over polarisations. The film is free-standing and has that mean ε, and the sunlight is AM1.5G. The sphere is far smaller than the wavelength, and a value for a range is a mean over photon energy. The dip is the lowest clear local minimum from 390 to 750 nm, and its place is only rough.", "The lowest plasmon is taken as the first energy at which ε₁ rises through zero with an ε₂ under 2, or under 5 if that zero is sharp. The strongest peak of energy loss can lie far higher. Over 8 eV ε₁ often grazes zero, so the plasmon can be many eV wide, and another zero could have counted. Its energy hasn't been tested against measurement."], "structure": {"cell": {"a": 3.305}, "sites": [["Ta", "1a", 0, 0, 0], ["Nb", "1b", 0.5, 0.5, 0.5]], "relaxed_in": "r²SCAN", "starting_structure": "a calculated one from the Open Quantum Materials Database"}, "values": {"unscreened_plasma_energy_of_free_electrons_eV": 8.97, "lowest_plasmon_eV": 11.27, "interband_onset_eV": null, "reflectance_percent": {"450 nm": 49, "550 nm": 43, "633 nm": 50, "650 nm": 53}, "permittivity_at_633_nm": {"ε1": -3.0, "ε2": 10}, "dip_in_reflectance": {"wavelength_nm": 570, "reflectance_percent": 43}, "interband_ε2": {"0.5 eV": 6.6, "0.75 eV": 4.9, "1 eV": 6.3, "1.25 eV": 8.4, "1.5 eV": 9.0, "2 eV": 9.3, "3 eV": 19, "5 eV": 23}, "plasmonic_quality_−ε1/ε2_at_633_nm": 0.29, "colour_CIELAB": {"L*": 72, "a*": 5, "b*": -4, "C*": 6}, "sunlight_absorbed_by_an_opaque_piece_percent": 32, "daylight_through_a_10_nm_film_percent": 34, "absorption_of_a_small_sphere_in_water_um2_per_um3": {"400 to 700 nm": 16, "700 to 1350 nm": 4.3}, "mean_interband_ε2_from_800_to_2500_nm": 6.9}, "ground_state": {"method": "r²SCAN", "program": "dft", "energy_above_hull_meV_per_atom": 11, "magnetic_order": "none"}, "notes_on_the_results": {"notes": ["The mean ε₁ first rises through zero at 2.08 eV, but with an ε₂ of 11 that is too damped to count as a plasmon. The lowest zero that is sharp, or has little loss, is the plasmon at 11.27 eV.", "Up to 8 eV, the mean ε₂ of the transitions between bands has local peaks of 19 at 3.0 eV and 24 at 4.9 eV. It is already over 1 at 0.3 eV, the lowest energy that is looked at, so no onset is given. A clear window, in which it stays under 1 just above the plasmon, is looked for only where the plasmon lies under 5 eV.", "Between 0.5 and 5 eV, a small sphere of it in water absorbs with its most prominent peak at 3.96 eV, where its cross-section for each volume is 29 μm² per μm³ and ε is 1.4 + 13i. The sphere's plasmon needs ε₁ near −3.5 and a small ε₂."]}, "run_times": {"this_property": ["r²SCAN single point with independent-particle optics (2 atoms, 1,458 k-points, 36 bands, k·p interpolation between the k-points): 18 s on 4 vCPUs (AMD EPYC)."]}}